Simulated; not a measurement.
{"formula": "HfSnO4", "space_group": "I4_1md", "property": "effective masses", "method": {"name": "r²SCAN without spin–orbit coupling or phonons, as the bare bands' conductivity masses, averaged over each edge's carriers at 300 K", "program": "The DFT code and BoltzTraP2 26.3.1", "known_error": "In our tests against HSE06 with spin–orbit coupling, r²SCAN's mean masses were 8% off for the electrons of 12 semiconductors and 13% off for the holes of nine, which were mostly too light."}, "notes": ["A carrier's mass is the harmonic mean over directions.", "The distance to the next band is the least at one k-point, among the states within 0.1 eV of the edge.", "The remaining notes are on the crystal's structure and ground state.", "The gap in r²SCAN is typically 20 to 30% too narrow, by our tests."], "caution": "The crystal's structure or ground state is in some doubt; see the notes after the results.", "values": {"electron_mass_mₑ": 0.36, "electron_masses_by_direction_mₑ": {"in the ab plane": 0.4, "along c": 0.29}, "electron_density_of_states_mass_mₑ": 0.35, "effective_density_of_conduction_states_at_300_K_per_cm3": 5.2e+18, "conduction_bottom_at": "Γ", "distance_to_the_next_conduction_band_eV": 0.74, "hole_mass_mₑ": 1.9, "hole_masses_by_direction_mₑ": {"in the ab plane": 1.8, "along c": 2.0}, "hole_density_of_states_mass_mₑ": 1.8, "effective_density_of_valence_states_at_300_K_per_cm3": 6.1e+19, "valence_top_at": "Γ", "distance_to_the_next_valence_band_eV": 0.49}, "structure": {"cell": {"a": 6.788, "c": 6.439}, "sites": [["Hf", "4a", 0, 0, 0], ["Sn", "4a", 0, 0, 0.4966], ["O", "8b", 0, 0.1952, 0.7461], ["O", "8b", 0, 0.1949, 0.25]], "relaxed_in": "r²SCAN", "starting_structure": "a calculated one from the Alexandria database"}, "ground_state": {"method": "r²SCAN", "program": "dft", "energy_above_hull_meV_per_atom": 50, "magnetic_order": "none"}, "notes_on_the_results": {"notes": ["The remaining notes are on the crystal's structure and ground state.", "Learned potentials relaxed some other structures of this formula and put them higher, and DFT didn't calculate them, so one may still be lower."]}, "run_times": {"this_property": ["r²SCAN single point with band energies, 4 runs (12 atoms, 4×4×4 k-mesh): from 9 s (bands at 40 k-points) to 18 s (bands at 80 k-points) on 4 vCPUs (AMD EPYC), summing to 55 s.", "r²SCAN single point with band energies, 2 runs (12 atoms, 4×4×4 k-mesh, bands at 320 k-points): 12 to 13 s each on 16 vCPUs (AMD EPYC).", "BoltzTraP2, band interpolation and Boltzmann transport (12 atoms, 2 bands, 180 irreducible k-points): 8 s on 4 vCPUs (AMD EPYC).", "Together these used 11 vCPU-minutes."]}}